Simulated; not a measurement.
{"formula": "La(CN2)F", "space_group": "Cmcm", "property": "self-trapping of a carrier as a small polaron", "of": {"carrier": "hole"}, "method": {"name": "r²SCAN supercell at one k-point, searched from several distortions in PBEsol, with the carrier's self-interaction avoided by taking its energy from an orbital of the distorted, neutral cell and its forces from a run with a twentieth of it, and corrected for the cell's size", "program": "VASP 6.6.1, with our DFT code for the permittivities, and pydefect 0.10.1 for the correction", "known_error": "In 34 cases in oxides and halides, of which only three were free holes, it agreed with measurement on whether a carrier traps itself."}, "notes": ["A starting distortion around a single atom was calculated for N and F, and for no other element.", "The remaining notes are on the crystal's structure and ground state.", "The gap in r²SCAN is typically 20 to 30% too narrow, by our tests."], "caution": "Some of these results are doubtful; see the notes after them.", "values": {"trapping_energy_eV": 0.0}, "structure": {"cell": {"a": 3.877, "b": 8.736, "c": 7.84}, "sites": [["La", "4c", 0, 0.2774, 0.25], ["C", "4a", 0, 0, 0], ["N", "8f", 0, 0.1316, 0.5525], ["F", "4c", 0, 0.5822, 0.25]], "relaxed_in": "r²SCAN", "starting_structure": "a calculated one from the Materials Project"}, "ground_state": {"method": "r²SCAN", "program": "our DFT code", "energy_above_hull_meV_per_atom": 0, "magnetic_order": "none"}, "notes_on_the_results": {"notes": ["The supercell has 80 atoms, and its images lie 11.0 Å apart. In that cell, at one mean-value k-point, away from Γ, VASP relaxed three starting distortions with PBEsol, and then with r²SCAN the lowest that stayed localised and the likeliest that didn't. In r²SCAN, at that k-point, the undistorted cell's highest filled orbital is 89% on N and 10% on La, counting only what lies within spheres about the atoms.", "No self-trapped hole was found. Held on and around one N (one with 1 C and 3 La neighbours), it costs 0.03 eV more than a free hole at the valence-band top, and is on the verge of spreading out. So the trapping energy is given as 0, though that cost is within this method's error. A large polaron, wider than the cell, isn't ruled out."]}, "run_times": {"this_property": ["Our DFT code, r²SCAN single point (10 atoms, 80 k-points): 5 s on 4 vCPUs (AMD EPYC).", "Our DFT code, r²SCAN DFPT Γ-point phonons, permittivity and Born charges with their ground state (10 atoms, 80 k-points, further k-points of its own for the field's response): 18 s on 16 vCPUs (AMD EPYC).", "pydefect, finite-size charge corrections, 3 runs: 3 to 6 s each on 4 vCPUs (AMD EPYC), summing to 13 s."]}}